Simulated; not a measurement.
{"formula": "Cu2GaBS4", "space_group": "I-4", "property": "point defect", "of": {"defect": "Mg on Cu's site", "site": ["Cu", "2c", 0, 0.5, 0.25]}, "method": {"name": "HSE06 supercell at one k-point, with the atoms held where r²SCAN left them after a search in PBEsol, and corrected for its size", "program": "VASP 6.6.1, with our DFT code for the band gap and the permittivities, and pydefect 0.10.1 for the correction", "known_error": "Twenty donors' levels were 0.13 eV from measured ones on average, but the eight deeper than 0.1 eV were 0.3 off and the worst 1.2."}, "notes": ["Charges from +1 to −1 were calculated, in a supercell of 48 atoms whose images lie 9.5 Å apart. There, at one mean-value k-point, away from Γ, VASP relaxed eleven defect structures with PBEsol, and then, with r²SCAN, the best at each charge that the defect held. A relaxation stops, often at its first step in the second functional, once it is predicted to gain under 4 meV more in the first or 8 meV in the second, and that gain is counted. One that runs out of steps may have up to 50 meV left. The size correction (after Kumagai and Oba) uses a static permittivity of 9.4 to 9.7 by axis. Of two sites it is on the one that is lowest at a charge of +1, by 0.20 eV in PBEsol. Its other charges were started only there, and on another site its levels may differ.", "This Mg has its usual valence at a charge of +1, so at −1 the last electrons may be trapped on the host's atoms beside it, or lie in its own 3s shell. Only the nearest neighbours are listed, so longer bonds may be left out.", "The remaining notes are on the crystal's structure and ground state.", "r²SCAN puts Cu's and Ag's filled d levels too high, so such a compound's gap is typically 0.6 to 1.1 eV too narrow, and can close."], "caution": "Some of these results are doubtful; see the notes after them.", "values": {"host_band_gap_eV": 3.08, "stable_charges": [1, -1], "transition_levels": [{"charges": "+1/-1", "above_valence_band_eV": 2.38, "below_conduction_band_eV": 0.7}]}, "structure": {"cell": {"a": 5.138, "c": 9.851}, "sites": [["Cu", "2a", 0, 0, 0], ["Cu", "2c", 0, 0.5, 0.25], ["Ga", "2b", 0, 0, 0.5], ["B", "2d", 0, 0.5, 0.75], ["S", "8g", 0.2185, 0.2778, 0.8627]], "relaxed_in": "r²SCAN", "starting_structure": "a calculated one from the Open Quantum Materials Database"}, "ground_state": {"method": "r²SCAN", "program": "our DFT code", "energy_above_hull_meV_per_atom": 9, "magnetic_order": "none"}, "notes_on_the_results": {"notes": ["VASP then ran HSE06 on four of the defect's structures and on the perfect cell, with the atoms held. Those are the states that were stable in r²SCAN or might become so, and the hybrid hasn't tested any other charge. The valence-band top is the perfect cell's highest level, moved by r²SCAN's step from its k-point to the true top, and the gap of 3.1 eV is HSE06's by our DFT code.", "As the Fermi level rises through the gap, the defect's charge goes from +1 to −1. (+1/−1) lies 2.38 eV above the valence-band top and 0.70 eV below the conduction-band bottom. It takes more than one electron at once (negative U), and there the charge 0 lies 0.24 eV higher.", "Counting from the valence-band top, the study from r²SCAN's energies, in the same gap, has (+1/−1) at 2.35 eV.", "At a charge of +1, it has 4 S at 2.43 Å, where Cu had 4 S at 2.32 Å. At a charge of −1, it has 4 S at 2.41 to 2.48 Å and 1 Ga at 2.60 Å, where Cu had 4 S at 2.32 Å, and one Ga atom has moved 1.0 Å towards the defect's site.", "HSE06 often makes so wide a gap too narrow, by a few tenths of an eV or, in the widest, by over 2 eV, so levels may lie further from one edge or both than is given, and one just inside the true gap may be missed."]}, "run_times": {"this_property": ["Our DFT code, r²SCAN single point (8 atoms, 75 k-points): 9 s on 4 vCPUs (AMD EPYC).", "Our DFT code, HSE06 single point with band energies (8 atoms, 75 k-points, bands at 5 k-points): 46 s on 16 vCPUs (AMD EPYC).", "Our DFT code, r²SCAN single point with band energies (8 atoms, 128 k-points, bands at 4 k-points): 9 s on 4 vCPUs (AMD EPYC).", "Our DFT code, r²SCAN DFPT Γ-point phonons, permittivity and Born charges with their ground state (8 atoms, 128 k-points, further k-points of its own for the field's response): 21 s on 16 vCPUs (AMD EPYC).", "pydefect, finite-size charge corrections, 19 runs: 2 to 3 s each on 4 vCPUs (AMD EPYC), summing to 43 s.", "Its runs, timed or not, include those on the perfect crystal, and the semilocal search for the defect's structures."]}}